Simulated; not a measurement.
{"formula": "CdMn(CO3)2", "space_group": "R-3", "property": "effective masses", "method": {"name": "r²SCAN+U without spin–orbit coupling or phonons, as the bare bands' conductivity masses, averaged over each edge's carriers at 300 K", "program": "The DFT code and BoltzTraP2 26.3.1"}, "notes": ["A carrier's mass is the harmonic mean over directions.", "The distance to the next band is the least at one k-point, among the states within 0.1 eV of the edge.", "The masses are averaged over magnetic domains.", "The moments are held in their order, which a real crystal may have lost at 300 K. Another order, even of nearly the same energy, can halve or double a heavy mass.", "These masses can depend strongly on the U, and with the same U two codes differed by a quarter in one of our tests. Real carriers in such a crystal may hop as small polarons, which are left out.", "The remaining notes are on the crystal's structure and ground state.", "In our tests on oxides of divalent Mn or Ni, the gap in r²SCAN with a U was mostly too narrow, by up to 1.8 eV.", "r²SCAN+U can choose the wrong magnetic order, or give one to a crystal that really has none."], "caution": "Some of these results are doubtful; see the notes after them.", "values": {"electron_mass_mₑ": 0.8, "electron_masses_by_direction_mₑ": {"in the ab plane": 0.57, "along c": 4.0}, "electron_density_of_states_mass_mₑ": 1.1, "effective_density_of_conduction_states_at_300_K_per_cm3": 2.8e+19, "distance_to_the_next_conduction_band_of_its_spin_eV": 1.05, "hole_mass_mₑ": 6.9, "hole_masses_by_direction_mₑ": {"in the ab plane": 5.3, "along c": 18}, "hole_density_of_states_mass_mₑ": 12, "effective_density_of_valence_states_at_300_K_per_cm3": 1e+21, "distance_to_the_next_valence_band_of_its_spin_eV": 0.02}, "structure": {"cell": {"a": 4.864, "c": 15.935}, "sites": [["Cd", "3a", 0, 0, 0], ["Mn", "3b", 0, 0, 0.5], ["C", "6c", 0, 0, 0.2477], ["O", "18f", 0.0156, 0.2718, 0.2478]], "relaxed_in": "r²SCAN+U (U = 1.7 eV on Mn)", "starting_structure": "a calculated one from the Open Quantum Materials Database"}, "ground_state": {"method": "r²SCAN+U", "program": "dft", "energy_above_hull_meV_per_atom": 0, "magnetic_order": "antiferromagnetic"}, "notes_on_the_results": {"notes": ["The magnetic cell is twice as large as the crystal's primitive cell. That folds the bands, so the next band can be the same one, brought from another wavevector."], "on_the_method": {"known_error": "We have no test on magnets or on bands as narrow as its holes', whose masses depend strongly on the functional and the U, and whose real carriers often hop as small polarons."}}, "run_times": {"this_property": ["r²SCAN+U single point with band energies, 6 runs (20 atoms, 256 k-points, spin-polarised): from 14 s (bands at 1 k-point) to 98 s (bands at 320 k-points) on 16 vCPUs, summing to 6.7 min.", "BoltzTraP2, band interpolation and Boltzmann transport (20 atoms, 6 bands, 664 irreducible k-points): 11 s on 4 vCPUs (Intel Xeon).", "Together these used 1.8 vCPU-hours."]}}